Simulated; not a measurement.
{"formula": "Na2ZnPtO4", "space_group": "P2/m", "property": "spin–orbit splittings at the band edges", "method": {"name": "r²SCAN with spin–orbit coupling", "program": "dft", "known_error": "In our tests on 11 semiconductors with no atom heavier than tellurium, r²SCAN's split-off energies were typically 5% under the measured ones (in Carrier and Wei, arXiv:cond-mat/0403409), while its gaps are usually too narrow, and its spin splittings have had only one test against measurement (Sakano et al., arXiv:1205.3005)."}, "notes": ["The bands, and so the gap, were made self-consistent with spin–orbit coupling, with no atom moved.", "The crystal has an inversion, which with time reversal keeps every level twofold, so no band's spins are split.", "Coordinates of k are in the reciprocal axes of the conventional cell.", "The remaining notes are on the crystal's structure and ground state.", "The gap of an oxide of Zn, Cd, In or tetravalent Sn in r²SCAN is often half the real one."], "values": {"r²SCAN_gap_without_the_coupling_eV": 1.36, "r²SCAN_gap_with_the_coupling_eV": 1.44, "valence_top_at": "zone-boundary point k = (0, 0, 0.5)", "conduction_bottom_at": "zone-boundary point k = (0.5, 0, −0.5)", "valence_spin_splitting_meV": 0, "valence_spin_splitting_coefficient_α_eV_Å": 0, "conduction_spin_splitting_meV": 0, "conduction_spin_splitting_coefficient_α_eV_Å": 0}, "structure": {"cell": {"a": 5.422, "b": 3.099, "c": 5.525, "beta": 109.46}, "sites": [["Na", "1a", 0, 0, 0], ["Na", "1e", 0.5, 0.5, 0], ["Zn", "1f", 0, 0.5, 0.5], ["Pt", "1g", 0.5, 0, 0.5], ["O", "2m", 0.2448, 0, 0.7037], ["O", "2n", 0.2826, 0.5, 0.2964]], "relaxed_in": "r²SCAN", "starting_structure": "a calculated one, made by putting other elements into a structure from the Materials Project or the Crystallography Open Database and relaxing it with the learned potential PET-OMat"}, "ground_state": {"method": "r²SCAN", "program": "dft", "energy_above_hull_meV_per_atom": 19, "magnetic_order": "none"}, "notes_on_the_results": {"notes": ["Without the coupling, neither edge is a threefold level that lies clear of the other bands, so no split-off energy is given."]}, "run_times": {"this_property": ["r²SCAN+SOC single point with band energies (8 atoms, 96 k-points, with a search for the band edges over many further k-points): 15 s on 16 vCPUs (Intel Xeon)."]}}